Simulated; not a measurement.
{"formula": "V2Cr4Al3C3", "space_group": "C2/c", "property": "magnetic moments under pressure", "method": {"name": "r²SCAN, from cells of slightly less and more volume with the shape and atoms relaxed, at 0 K", "program": "dft", "known_error": "In our tests of r²SCAN on three strongly magnetic metals, the net moment's fall with pressure was within 12% of the measured one in two of them, but three times too small in YFe₂, and in 29 crystals whose d ln m/d ln V was 1 or more, another meta-GGA found no magnetic order in half, and typically differed by a factor of two in the rest."}, "notes": ["r²SCAN can give V, Cr or Mn moments that are too large, or that the real metal lacks, and may then make it far too soft. In one test, on ten metals in which a third or more of the atoms were of those elements and had at least 1 μB, three bulk moduli were 24 to 43% below the measured ones, and the rest within 18%.", "The remaining notes are on the crystal's structure and ground state.", "r²SCAN puts the magnetic metals Cr, Fe and Co too low in energy beside many of their compounds, so one that has been made can seem unstable, most of all where that element is among its competing phases.", "r²SCAN can give a metal moments that are too large, or that the real one lacks, and can choose the wrong order."], "values": {"log_moment_slope_with_log_volume": 3.94, "hydrostatic_bulk_modulus_GPa": 154}, "structure": {"cell": {"a": 8.604, "b": 4.966, "c": 13.208, "beta": 102.61}, "sites": [["V", "8f", 0.0547, 0.0841, 0.9134], ["Cr", "8f", 0.1114, 0.4174, 0.0845], ["Cr", "8f", 0.2215, 0.4162, 0.4156], ["Al", "4e", 0, 0.5706, 0.25], ["Al", "8f", 0.1726, 0.0891, 0.2499], ["C", "4c", 0.25, 0.25, 0], ["C", "8f", 0.0837, 0.2511, 0.4999]], "relaxed_in": "r²SCAN", "starting_structure": "a calculated one from the Open Quantum Materials Database"}, "ground_state": {"method": "r²SCAN", "program": "dft", "energy_above_hull_meV_per_atom": 51, "magnetic_order": "antiferromagnetic"}, "notes_on_the_results": {"notes": ["With 2% less and more volume (steps of 0.02 in ln V), and the shape and atoms relaxed, in the same magnetic order, the pressure changes by +3.27 and −2.88 GPa, which is a bulk modulus of 154 GPa. Each 1% of volume changes a by 0.32%, b by 0.32% and c by 0.37%, and the angles too.", "The integral of the spin density's size, which is 0.67 μB per atom, changes by −7.52% when squeezed and by +8.24% when stretched, so d ln m/d ln V is 3.94."]}, "run_times": {"this_property": ["r²SCAN relaxation in a fixed cell, 7 runs (24 atoms, 363 k-points, spin-polarised): from 4.6 min (3 steps) to 7.1 min (4 steps) on 16 vCPUs (Intel Xeon), summing to 41 min."]}}